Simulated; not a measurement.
{"formula": "Ba7In4", "space_group": "P-6m2", "property": "relaxed structure and formation energy", "method": {"name": "r²SCAN", "program": "dft", "known_error": "On alloys and other crystals with few anions or none in our tests, it missed measured formation enthalpies by 0.05 eV per atom and volumes by 1.5% on average. Its competing phases and elements may have used any of our builds. Put on one zero, their energies agreed within 0.13 meV per atom in nine of ten, but about one magnetic run in fifty ended in another state."}, "notes": ["A learned potential took the relaxation's first steps, and DFT finished it. No distortion of lower symmetry was looked for, except any that an order of spins or orbitals brings, so the crystal may be unstable against one.", "The hull is built from a list of measured and predicted phases of these elements, in the same method. Most of those were relaxed by a learned potential and then loosely by DFT, which in a few left the potential's cell as it was.", "The states at the Fermi level are averaged over about 0.1 eV.", "A label such as Ba1 counts that element's sites, in the structure's order.", "The formation energy is relative to bcc Ba and tetragonal In.", "Our list of phases has no other structure of this formula, so none was compared."], "caution": "Some of these results are doubtful; see the notes after them.", "structure": {"cell": {"a": 9.734, "c": 6.096}, "sites": [["Ba", "1a", 0, 0, 0], ["Ba", "3j", 0.5318, 0.4682, 0], ["Ba", "3k", 0.1844, 0.8156, 0.5], ["In", "1c", "1/3", "2/3", 0], ["In", "3k", 0.7729, 0.2271, 0.5]], "relaxed_in": "r²SCAN", "before_relaxation": {"source": "a calculated one from the Alexandria database", "space_group": "P-6m2", "cell": {"a": 9.795, "c": 6.097}, "sites": [["Ba", "1a", 0, 0, 0], ["Ba", "3j", 0.5317, 0.4683, 0], ["Ba", "3k", 0.1848, 0.8152, 0.5], ["In", "1c", "1/3", "2/3", 0], ["In", "3k", 0.7741, 0.2259, 0.5]]}}, "values": {"formation_energy_eV_per_atom": -0.418, "energy_above_hull_meV_per_atom": 46, "cohesive_energy_eV_per_atom": 2.59, "band_gap_eV": 0.0, "states_at_fermi_level_per_eV_per_atom": 0.61, "unenhanced_sommerfeld_coefficient_mJ_per_K2_per_mol_of_atoms": 1.44, "density_g_per_cm3": 4.72, "volume_Å3_per_atom": 45.47, "magnetic_order": "ferromagnetic", "kind_of_order_is_decided_in_this_method": false, "net_moment_μB_per_formula_unit": 0.32, "dimensions_of_bonding": 3, "is_polar": false, "nearest_neighbours_Å": {"In–In": 3.1, "Ba–In": 3.35, "Ba–Ba": 3.94}, "neighbours": {"Ba1": "12 Ba (6 at 4.35 and 6 at 4.90 Å) and 6 In at 4.89 Å", "Ba2": "5 In (1 at 3.35 and 4 at 3.69 Å) and 8 Ba (2 at 3.94, 4 at 4.29 and 2 at 4.90 Å)", "Ba3": "4 In (2 at 3.52 and 2 at 3.95 Å, the nearest two 140° apart) and 8 Ba (4 at 4.29 and 4 at 4.35 Å)", "In1": "9 Ba (3 at 3.35 and 6 at 3.95 Å)", "In2": "2 In at 3.10 Å (60° apart) and 6 Ba (2 at 3.52 and 4 at 3.69 Å)"}, "lowest_mixture_of_other_formulas": [{"formula": "Ba28In11", "space_group": "Imm2", "share_of_atoms": 0.626, "formation_energy_eV_per_atom": -0.395, "structure_is_by_analogy": true}, {"formula": "BaIn", "space_group": "Cmcm", "share_of_atoms": 0.374, "formation_energy_eV_per_atom": -0.579, "structure_is_from": "the Materials Project"}], "energy_above_that_mixture_meV_per_atom": 46}, "notes_on_the_results": {"notes": ["The relaxed crystal is itself among the listed phases, one from Alexandria.", "The magnetic order is undecided, since no order with opposed spins was tried. DFT often gives a metal weak moments that the real one lacks, so this one's may not be real."]}, "run_times": {"relaxation_and_ground_state": ["The learned potential PET-MAD, first guess at the structure, which DFT may not use (11 atoms): 11 s on 4 vCPUs (Intel Xeon).", "r²SCAN single point, 4 runs (11 atoms): from 13 s (96 k-points, light settings) to 49 s (36 k-points, spin-polarised) on 4 vCPUs (AMD EPYC), summing to 2.4 min.", "r²SCAN relaxation, 4 runs (11 atoms): from 13 s (96 k-points, 5 steps) to 63 s (96 k-points, spin-polarised, 6 steps) on 16 vCPUs (AMD EPYC), summing to 2.2 min.", "r²SCAN single point with band energies (11 atoms, 200 k-points, bands at 72 k-points, spin-polarised): 56 s on 16 vCPUs (AMD EPYC).", "Together these used 60 vCPU-minutes."]}}